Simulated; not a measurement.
{"property": "core-level binding energies and their shifts (XPS)", "surface": "amorphous InGaZnO₄ with 6.9 OH per nm²", "species": "What this step leaves on the surface.", "step": "Co-reactant's ligand exchange, on amorphous InGaZnO₄ with 6.9 OH per nm²: first TiCl₄ binds at O–H and loses Cl as HCl; and in this step H₂O replaces the grafted group's Cl with OH, releasing HCl", "equation": "O–TiCl₃* + H₂O → O–TiCl₂(OH)* + HCl", "notation": "A star marks what is bound to the surface. The atoms before a grafted atom count the surface's hydrogens that its ligands have taken, and it may be bonded to more.", "molecules": ["TiCl₄, titanium tetrachloride", "H₂O, water", "HCl, hydrogen chloride"], "structure_from": "r²SCAN+rVV10 in our DFT code relaxed it, after a search with a learned potential. In that functional the step's energy is -0.00 eV, where a negative one is downhill. That doesn't show that the step occurs, and the product may have lower forms.", "series": ["Core levels after a step on several surfaces: first TiCl₄ binds at X–H and loses Cl as HCl; and in this step H₂O replaces the grafted group's Cl with OH, releasing HCl, changing the surface", "Core levels after a step on amorphous InGaZnO₄ with 6.9 OH per nm²: first MCl₄ binds at O–H and loses Cl as HCl; and in this step H₂O replaces the grafted group's Cl with OH, releasing HCl, changing the central atom M", "Core levels after a step on amorphous InGaZnO₄ with 6.9 OH per nm²: first TiL₄ binds at O–H and loses L as HL; and in this step H₂O replaces the grafted group's L with OH, releasing HL, changing the ligand L"], "slab": "The slab was cut from a glass that the learned potential PET-MAD-S 1.6 quenched from the melt, and that r²SCAN+rVV10 relaxed to zero stress. Its lower part is held, and carries three split water molecules. That potential placed the water, and annealed the slab, and r²SCAN+rVV10 then chose among several forms. Here its cell has 56 O, 12 Zn, 12 In, 12 Ga, 14 H, Ti and 2 Cl in all, on 1.16 nm², which makes 0.86 of the added species per nm². This is one patch of 1.2 nm² of one glass, whose sites differ from each other and from other patches'. The clean face is metastable, as a rearranged form of a slab of 105 atoms lies about 0.4 eV lower in r²SCAN+rVV10.", "definition": "A binding energy is the energy that takes one electron out of that atom's core shell, with the other electrons relaxed and the nuclei held, as in the main line of an X-ray photoelectron spectrum (XPS). It counts from the clean face's vacuum level, with the substrate's own lines held where they are on the clean face, as spectra are aligned in practice. A measured spectrum counts from the sample's Fermi level, and so lies several eV lower, so it's the distances between the lines here, the substrate's included, that compare with one. A shift is this line less the other, so that a positive one is a higher binding energy. Its initial-state part is the change in the depth of the shell's Kohn–Sham level without a hole, and its final-state part is the rest, which is negative where the hole is better screened. Satellites, multiplets and vibrations are left out.", "method": "Plane-wave PAW DFT in VASP 6.6.1, in r²SCAN, HSE06 and PBEsol, all on that one structure, with a cutoff of 450 eV, real-space projectors, Gaussian smearing of 0.05 eV, the Γ point, and the Coulomb kernel cut off across the vacuum. The PAW files are O, Zn, In_d, Ga_d, H, Ti_sv and Cl_GW. Each energy is the difference of two self-consistent total energies, with and without the hole (ΔSCF). The hole is spherical and has no spin, and the rest of the core is frozen. The runs have no spin. The electron leaves the slab. Our own classical correction turns the thin slab, with a hole in every cell, into a thick solid with one hole. It treats the hole as a charge in a layered dielectric (after Komsa and Pasquarello, Phys. Rev. Lett. 110, 095505, 2013), whose permittivity is the slab's own answer to a field in r²SCAN. With a hole the bands' fillings are held, with few or no empty bands, so VASP's warnings of too few bands and of their order are expected. The energy is minimised until a step gains under 3 meV, or for at most 16 steps (twice, if those still gain over 30), in PBEsol from the ground state's orbitals, and then in each other functional from the last one's. That aims at the state which grows out of the ground state, though where the hole pulls an empty level down, electrons can drift into it. Charges are Bader's, from critic2, and count the hole's own. They're only a rough guide to a shift, since a hole makes its atom's basin swell, and the border between two atoms of one element moves easily. So a species' gain of Bader electrons overstates what the hole draws from the slab, most of all where its atom is bonded to the surface. A bond here is a distance within about 0.4 Å of the sum of two covalent radii.", "scale": "The calculation gives only differences, so each functional is made to match one measured line of each element, which no shift depends on: Ti 2p3/2 at 453.8 eV from the Fermi level in titanium (as given by the X-Ray Data Booklet), with HSE06 made to match r²SCAN on TiCl4 gas instead; O 1s at 539.9 eV in H2O gas (as given by Ozaki et al., 2016); Cl 2p3/2 at 207.39 eV in HCl gas (as given by Beach, 1985); Ga 2p3/2 at 1116.4 eV from the Fermi level in gallium (as given by the X-Ray Data Booklet), with HSE06 made to match r²SCAN on GaMe3 gas instead; In 3d5/2 at 443.9 eV from the Fermi level in indium (as given by the X-Ray Data Booklet), with HSE06 made to match r²SCAN on InMe3 gas instead; Zn 2p3/2 at 1021.8 eV from the Fermi level in zinc (as given by the X-Ray Data Booklet), with HSE06 made to match r²SCAN on ZnMe2 gas instead. ", "known_errors": "Our lab check was on OH, water and small molecules on oxides, half of them on TiO₂. r²SCAN missed 14 measured shifts between two lines of one element in one sample by 0.30 eV on average, or 11% of their mean size (HSE06 by 0.31 eV and PBEsol by 0.29 eV), and by 1.1 at most, and had the right sign in 14 of the 14 of 0.2 eV or more. It missed 4 distances between lines of unlike elements by 0.34 eV on average, or 0.16% (HSE06 by 0.26 eV and PBEsol by 0.53 eV), and by 0.5 at most. That met our own marks. It had no case like this one, with such a species on this sort of substrate, so these values' errors may be larger. A transition metal's own line in a compound is less sure: r²SCAN missed 6 measured shifts of Ti, Cr, Fe and Co between gases by 0.45 eV on average, or 18% (HSE06 by 0.30 eV). The scale of Ti, Ga, In and Zn is set in a metallic crystal, and carries over to other materials less well. On such scales r²SCAN's binding energies of gases were off from measurements by -0.1 to +0.1 eV for Sn, -1.2 to -0.3 eV for Ti, -1.1 to -0.3 eV for Cr, +0.3 to +0.4 eV for Fe and +0.2 to +0.9 eV for Co (at most 0.3%), and no other element was tested. A distance between such a line and another element's has that error too, and shifts between like compounds should be surer. On the molecules by which we chose the PAW files, r²SCAN's shifts differed on average from those of all-electron PySCF, whose whole core relaxes, by 0.09 eV for Ti (3%; 3 molecules; 0.10 eV in the final-state part alone), 0.03 eV for O (2%; 8 molecules; 0.05 eV in the final-state part alone), 0.09 eV for Cl (3%; 7 molecules; 0.03 eV in the final-state part alone), 0.04 eV for Ga (2%; 4 molecules; 0.29 eV in the final-state part alone), 0.04 eV for In (2%; 3 molecules; 0.08 eV in the final-state part alone) and 0.14 eV for Zn (6%; 3 molecules; 0.29 eV in the final-state part alone). In tests on a few insulators and semiconductors, a line moved by 0.03 eV on average and 0.16 at most with the holes twice as far apart, at the same coverage (21 holes, in PBEsol); by 0.03 eV on average and 0.10 at most with a thicker slab (9 holes, in PBEsol); by 0.01 eV on average and 0.08 at most with a finer k-mesh (15 holes, in PBEsol); by 0.03 eV on average and 0.13 at most with a cutoff of 600 eV and exact projectors (9 holes, in r²SCAN). Between our thin slabs of one compound, the distance of the substrate's own lines from each other varies by up to about 0.4 eV (0.7 in SrTiO₃). No shift of a surface species from a free molecule was checked against measurements, and such a one also has the error of the face's vacuum level. The lines are for this coverage, and include the field of the species in the other cells. In three PBEsol tests outside metals, a quarter of the coverage moved a line by 0.14 to 0.37 eV, or 14 to 27% of the species' change to the vacuum level. A line also depends on its structure: bonds 0.02 Å shorter moved one molecule's Hf 4f by 0.22 eV.", "substrate": {"about": "Its own lines are of a hole on one atom near the clean slab's middle, which is only 5 Å under its outermost atoms, moved by their initial-state shifts to the mean of that element's atoms there.", "binding_energy_eV": {"In 3d5/2": {"r²SCAN": 448.97, "HSE06": 449.05, "PBEsol": 448.82}, "Ga 2p3/2": {"r²SCAN": 1121.72, "HSE06": 1121.84, "PBEsol": 1121.49}, "Zn 2p3/2": {"r²SCAN": 1025.85, "HSE06": 1025.97, "PBEsol": 1025.75}, "O 1s": {"r²SCAN": 534.55, "HSE06": 534.54, "PBEsol": 534.64}}, "standard_deviation_of_those_atoms'_levels_in_r²SCAN_eV": {"In": 0.35, "Ga": 0.36, "Zn": 0.21, "O": 0.43}, "electronic_permittivity_in_the_slab's_middle_in_r²SCAN": 4.0, "change_of_the_vacuum_level_from_the_clean_face's_in_r²SCAN_eV": 0.5}, "lines": [{"line": "Ti 2p3/2", "atom": "Ti1", "which_is": "Ti in Cl2HOTi, bonded to O and 2 Cl, and to 2 O of the surface", "atoms_like_it_with_itself": 1, "bond_lengths_ang": {"O": [2.0], "Cl": [2.25, 2.31], "surface O": [1.73, 2.01]}, "height_over_the_clean_face's_outermost_heavy_atom_ang": 0.3, "rerun": "So r²SCAN and HSE06 were run again from r²SCAN's own ground state, which stops sooner, with less of that transfer, and those are the values here. Where a transfer is real, the first value may be the better one. PBEsol's correction for the images takes the new dipole too. At first r²SCAN gave 462.52 eV.", "doubt": "Its energy was slow to settle, probably as electrons drifted into a level that the hole pulls down. So every functional's value may include some or all of that transfer, and a measured line may be split, or lie higher. ", "binding_energy_eV": {"r²SCAN": 462.75, "HSE06": 462.95, "PBEsol": 462.27}, "shifts": [{"from": "free TiCl4's Ti bonded to 4 Cl", "eV": {"r²SCAN": -2.21, "HSE06": -2.01, "PBEsol": -2.29}, "initial-state_part_in_r²SCAN_eV": -1.17, "final-state_part_in_r²SCAN_eV": -1.04}], "in_r²SCAN": {"bader_charge_without_and_with_the_hole_e": [2.18, 1.94], "species'_gain_of_bader_electrons_with_the_hole": 0.64, "correction_for_the_hole's_images_already_included_eV": 2.89}}, {"line": "O 1s", "atom": "O2", "which_is": "O in Cl2HOTi, bonded to H and Ti, and to Ga of the surface", "atoms_like_it_with_itself": 1, "bond_lengths_ang": {"H": [0.96], "Ti": [2.0], "surface Ga": [1.92]}, "height_over_the_clean_face's_outermost_heavy_atom_ang": 0.7, "binding_energy_eV": {"r²SCAN": 537.31, "HSE06": 537.36, "PBEsol": 537.23}, "shifts": [{"from": "the substrate's own line", "eV": {"r²SCAN": 2.76, "HSE06": 2.82, "PBEsol": 2.58}, "initial-state_part_in_r²SCAN_eV": 1.35, "final-state_part_in_r²SCAN_eV": 1.41}, {"from": "free H2O's O bonded to 2 H", "eV": {"r²SCAN": -2.59, "HSE06": -2.54, "PBEsol": -2.67}, "initial-state_part_in_r²SCAN_eV": 0.51, "final-state_part_in_r²SCAN_eV": -3.1}], "in_r²SCAN": {"bader_charge_without_and_with_the_hole_e": [-1.27, -0.78], "species'_gain_of_bader_electrons_with_the_hole": 0.25, "correction_for_the_hole's_images_already_included_eV": 2.96}}, {"line": "Cl 2p3/2", "atom": "Cl3", "which_is": "Cl in Cl2HOTi, bonded to Ti", "atoms_like_it_with_itself": 2, "bond_lengths_ang": {"Ti": [2.25]}, "height_over_the_clean_face's_outermost_heavy_atom_ang": 2.5, "binding_energy_eV": {"r²SCAN": 203.45, "HSE06": 203.55, "PBEsol": 203.43}, "shifts": [{"from": "free TiCl4's Cl bonded to Ti", "eV": {"r²SCAN": -2.57, "HSE06": -2.52, "PBEsol": -2.6}, "initial-state_part_in_r²SCAN_eV": -1.74, "final-state_part_in_r²SCAN_eV": -0.83}], "in_r²SCAN": {"bader_charge_without_and_with_the_hole_e": [-0.6, 0.09], "species'_gain_of_bader_electrons_with_the_hole": 0.26, "range_of_the_like_atoms'_initial-state_shifts_from_this_one_eV": [0.0, 0.33], "correction_for_the_hole's_images_already_included_eV": 3.17}}, {"line": "O 1s", "atom": "O4", "which_is": "surface O bonded to H and Ga, and to Ti of the species", "atoms_like_it_with_itself": 1, "bond_lengths_ang": {"H": [0.97], "Ga": [1.99], "species Ti": [2.01]}, "height_over_the_clean_face's_outermost_heavy_atom_ang": -1.2, "binding_energy_eV": {"r²SCAN": 536.61, "HSE06": 536.67, "PBEsol": 536.51}, "shifts": [{"from": "the substrate's own line", "eV": {"r²SCAN": 2.07, "HSE06": 2.14, "PBEsol": 1.87}, "initial-state_part_in_r²SCAN_eV": 0.98, "final-state_part_in_r²SCAN_eV": 1.09}], "in_r²SCAN": {"bader_charge_without_and_with_the_hole_e": [-1.26, null], "correction_for_the_hole's_images_already_included_eV": 2.79}}, {"line": "Ga 2p3/2", "atom": "Ga5", "which_is": "surface Ga bonded to 4 O, and to O of the species", "atoms_like_it_with_itself": 1, "bond_lengths_ang": {"O": [1.84, 1.87, 1.93, 1.99], "species O": [1.92]}, "height_over_the_clean_face's_outermost_heavy_atom_ang": -1.1, "binding_energy_eV": {"r²SCAN": 1122.12, "HSE06": 1122.28, "PBEsol": 1121.89}, "shifts": [{"from": "the substrate's own line", "eV": {"r²SCAN": 0.4, "HSE06": 0.44, "PBEsol": 0.4}, "initial-state_part_in_r²SCAN_eV": -0.06, "final-state_part_in_r²SCAN_eV": 0.46}], "in_r²SCAN": {"bader_charge_without_and_with_the_hole_e": [1.95, 2.36], "correction_for_the_hole's_images_already_included_eV": 2.76}}, {"line": "O 1s", "atom": "O6", "which_is": "surface O bonded to Ga, and to Ti of the species", "atoms_like_it_with_itself": 1, "bond_lengths_ang": {"Ga": [1.87], "species Ti": [1.73]}, "height_over_the_clean_face's_outermost_heavy_atom_ang": -0.4, "binding_energy_eV": {"r²SCAN": 535.74, "HSE06": 535.79, "PBEsol": 535.75}, "shifts": [{"from": "the substrate's own line", "eV": {"r²SCAN": 1.19, "HSE06": 1.25, "PBEsol": 1.11}, "initial-state_part_in_r²SCAN_eV": 0.93, "final-state_part_in_r²SCAN_eV": 0.26}], "in_r²SCAN": {"bader_charge_without_and_with_the_hole_e": [-1.09, -0.69], "correction_for_the_hole's_images_already_included_eV": 2.88}}], "agreement_of_the_functionals": {"shifts_whose_sign_they_agree_on": 7, "shifts_whose_sign_they_disagree_on": 0, "their_mean_span": "0.17 eV, or 9% of the shifts' mean size"}, "clean_face's_top_atoms'_binding_energies_in_r²SCAN_eV": ["O bonded to H, Ga and In, 2.7 Å deep: 535.99", "O bonded to H, Ga and In, 0.3 Å deep: 537.20", "Ga bonded to 4 O, 2.0 Å deep: 1121.90", "Ga bonded to 4 O, 2.5 Å deep: 1122.23", "O bonded to H and Ga, 0.0 Å deep: 536.09", "O bonded to H and Ga, 0.4 Å deep: 536.46", "O bonded to H and 2 Zn, 1.8 Å deep: 536.45", "O bonded to H, In and Zn, 0.5 Å deep: 535.83", "Ga bonded to 5 O, 1.8 Å deep: 1122.26"], "structure": {"about": "In Å, with z along the outward normal. The atoms with lines are numbered, and the rest of the species and the slab's nearest atoms follow.", "cell_ang": [[10.829, 0.0, 0.0], [0.318, 10.751, 0.0], [0.0, 0.0, 25.0]], "atoms": ["Ti1 0.00 0.00 0.00", "O2 1.88 -0.55 0.38", "Cl3 -0.22 0.44 2.20", "O4 0.65 -1.19 -1.49", "Ga5 2.60 -0.80 -1.39", "O6 0.13 1.54 -0.78", "Cl -2.11 -0.87 -0.35", "H 2.40 -0.22 1.12", "H 0.24 -1.18 -2.36", "O 3.27 -2.28 -2.26", "O 2.53 0.77 -2.41", "Ga 1.14 1.95 -2.29", "O 4.45 -0.49 -0.94", "H -2.19 -3.09 -1.06", "H -2.73 1.42 -1.29", "Zn 4.43 1.26 -1.62", "Ga 5.18 -1.81 -2.10", "O 0.10 1.28 -3.66", "O -3.06 1.54 -2.18", "H -4.06 0.14 -2.66", "O 1.31 -1.43 -4.62", "O 1.75 3.61 -2.69", "O -2.21 -3.93 -1.56", "H 3.43 2.81 0.22", "O 0.72 -4.22 -2.86", "Ga 2.52 -3.81 -2.86", "O 5.92 -2.89 -0.68", "Zn -1.81 1.46 -3.70"]}, "run_times": ["the ground state of a slab in VASP, in PBEsol and then r²SCAN and then HSE06, with its answer to a field (109 atoms): 1,814 s on 16 vCPUs (AMD EPYC).", "a core hole of a slab in VASP, in PBEsol and then r²SCAN and then HSE06, 6 runs (109 atoms): 1,079 to 1,856 s each on 16 vCPUs (AMD EPYC, Intel Xeon).", "a core hole of a slab in VASP, in r²SCAN and then HSE06 (109 atoms): 1,687 s on 16 vCPUs (Intel Xeon)."]}